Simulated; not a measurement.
{"formula": "Ta2C", "space_group": "P-3m1", "property": "dilute substitutional solute", "of": {"solute": "In"}, "method": {"name": "r²SCAN supercell, relaxed in a fixed cell and corrected for its strain", "program": "dft", "known_error": "In pure non-magnetic metals, plain r²SCAN missed 22 measured heats of solution by 0.13 eV on average and up to 0.5, 32 changes of volume by 0.6 Å³ and up to 3.8, with transition metals' the worst, and 18 bindings with a vacancy by 0.07 eV and up to 0.2, and all three heats at saturation were 0.3 to 0.7 eV too high; no compound was checked."}, "notes": ["One atom of In took the place of one of Ta or C in a supercell of 54 atoms that repeats every 9.3 Å, and the atoms were relaxed in the fixed cell. Each of two unlike sites was calculated.", "No site between the atoms was calculated. Each relaxation kept its starting symmetry, so a lower form with less would have been missed. Zero-point motion and the entropy of vibrations are left out.", "The values leave out spin–orbit coupling."], "caution": "The crystal's structure or ground state is in some doubt; see the notes after the results.", "structure": {"cell": {"a": 3.11, "c": 4.943}, "sites": [["Ta", "2d", "1/3", "2/3", 0.2534], ["C", "1a", 0, 0, 0]], "relaxed_in": "r²SCAN", "starting_structure": "a measured one from the Crystallography Open Database"}, "values": {"replaces": "Ta", "heat_of_solution_from_its_element_eV": 2.68, "chemical_potential_of_the_replaced_atom_for_that_heat_from_its_element_eV": -0.64, "heat_of_solution_at_saturation_eV": 2.68, "change_of_volume_Å3_per_solute_atom": 3.3, "strongest_binding_with_a_neighbouring_vacancy_that_is_not_rare_at_that_chemical_potential_eV": 1.6, "that_vacancy_is_of": "C"}, "ground_state": {"method": "r²SCAN", "program": "dft", "energy_above_hull_meV_per_atom": 0, "magnetic_order": "none"}, "notes_on_the_results": {"notes": ["Its heat of solution on Ta is 2.68 eV, counted from tetragonal In (space group I4/mmm). That is for the growth of the host that favours the solute most, with a chemical potential, counted from the element at 0 K, of −0.64 eV for Ta, in equilibrium with solid Ta₄C₃ from our own calculations. It would be 7.83 eV on C, in the growth that favours each. So those differences aren't site preferences. In a growth in which the host is poorest in Ta, the In prefers the site of Ta to that of C by 6.43 eV. In a growth in which the host is poorest in C, the In prefers the site of Ta to that of C by 4.51 eV. None of the compounds of In that were calculated would form first in that growth, so the heat at saturation is the same. The higher that is, the less dissolves.", "Relaxing moves the nearest atoms: 3 C by 0.09 Å outwards on average. By the cell's stress and the host's bulk modulus, each atom of In would swell the crystal by 3.3 Å³, or 24% of a mean atom's volume. No moment was put on the solute.", "Its binding energy with a vacancy of C at 2.19 Å is 1.60 eV, so they attract. There the In, which is on Ta, moves 0.02 Å towards the empty site. With other neighbours it is 1.08 eV for Ta at 3.03 Å, 0.04 eV for Ta at 3.11 Å and −0.36 eV for Ta at 3.08 Å. Each is counted from the solute and the vacancy in cells of their own, with every cell corrected for its strain. A lone vacancy takes 2.69 eV on C and 4.81 eV on Ta, in the growth for which the heat of solution is given. A kind that takes over 0.3 eV more than the cheapest is rare, and its binding doesn't count.", "The remaining notes are on the crystal's structure and ground state.", "Learned potentials relaxed some other structures of this formula and put them higher, and DFT didn't calculate them, so one may still be lower."]}, "run_times": {"this_property": ["Choice of a supercell: 4 s on 16 vCPUs (Intel Xeon).", "r²SCAN single point, 3 runs (3 atoms, 4,374 k-points): 35 to 93 s each on 4 vCPUs, summing to 2.8 min.", "r²SCAN single point, 16 runs: from 26 s (53 atoms, 3×3×3 k-mesh, spin-polarised) to 4.8 min (53 atoms, 243 k-points) on 16 vCPUs (AMD EPYC), summing to 30 min.", "r²SCAN relaxation in a fixed cell, 16 runs (3×3×3 k-mesh): from 18 s (54 atoms, 4 steps) to 1.9 min (53 atoms, 6 steps) on 16 vCPUs (AMD EPYC), summing to 13 min.", "Together these used 12 vCPU-hours.", "Its runs, timed or not, include those on the perfect crystal, but not any shared ones behind its elements' energies and its competing phases."]}}